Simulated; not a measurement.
{"material": "an amorphous solid of 55.4% SiO₂, 44.6% CaO by moles", "nominal_atomic_percent": {"Ca": 17.46, "O": 60.85, "Si": 21.69}, "how_its_cells_were_made": "The learned potential PET-MAD-S 1.6 cooled 6 melts of about 101 atoms (starting temperature 3500 to 4000 K) at 78 to 87 K/ps, with its pressure corrected to DFT's, to 45% of their starting temperature, and then to 300 K in a few ps. VASP, in r²SCAN+rVV10 without spin, then relaxed each glass's atoms and volume at 0 K. Springs kept the hot anions from pairing. So fast a quench leaves more disorder than a real glass has, and the composition may really crystallise or unmix.", "cell": "Number 1 of 6. One cell's values scatter about the glass's.", "atoms_in_the_cell": {"Ca": 18, "O": 62, "Si": 22}, "structure": {"method": "A learned potential's quench, last relaxed in r²SCAN+rVV10 by our DFT code.", "cubic_cell_side_angstrom": 11.232, "positions_angstrom": {"Ca": [[0.59, 6.37, 2.11], [0.63, 0.75, 10.42], [5.54, 3.06, 2.12], [8.02, 3.0, 6.46], [0.08, 2.14, 2.05], [3.55, 4.24, 10.83], [10.67, 9.92, 7.71], [3.12, 11.17, 0.96], [0.18, 3.66, 5.12], [11.15, 7.67, 10.24], [2.43, 1.1, 8.02], [5.45, 8.16, 6.73], [2.66, 6.11, 8.01], [3.4, 9.33, 9.48], [3.35, 6.26, 4.37], [9.41, 8.46, 4.45], [7.26, 6.01, 4.77], [1.78, 0.14, 4.46]], "O": [[7.82, 2.29, 2.7], [5.82, 9.73, 8.29], [1.49, 5.38, 9.97], [2.32, 1.82, 2.46], [1.95, 2.73, 9.99], [5.62, 9.7, 4.44], [3.59, 4.16, 1.78], [3.22, 7.89, 6.32], [4.6, 2.09, 0.25], [10.9, 1.31, 4.06], [6.08, 5.96, 6.94], [0.21, 8.44, 1.26], [4.69, 2.93, 6.47], [6.15, 8.41, 10.55], [9.6, 4.01, 2.04], [10.15, 2.57, 6.47], [11.1, 3.65, 8.67], [8.42, 5.45, 8.01], [2.81, 6.98, 2.33], [9.38, 1.09, 10.96], [10.56, 5.93, 6.7], [5.38, 10.96, 10.53], [7.04, 1.62, 5.17], [1.25, 4.1, 3.1], [5.15, 8.32, 2.16], [1.95, 10.34, 6.62], [4.34, 7.31, 8.94], [8.51, 11.21, 3.63], [2.54, 0.0, 9.92], [6.52, 3.72, 8.18], [8.63, 3.7, 10.84], [11.17, 3.55, 0.09], [3.79, 3.33, 4.09], [9.95, 10.5, 5.7], [6.99, 4.71, 2.77], [6.92, 1.83, 10.35], [10.89, 6.62, 4.14], [3.47, 10.55, 3.12], [0.63, 11.18, 1.3], [0.11, 1.0, 8.25], [6.4, 5.87, 9.71], [5.33, 7.14, 4.54], [4.52, 6.55, 0.26], [7.88, 10.32, 10.05], [4.21, 0.78, 5.05], [0.61, 8.18, 5.96], [1.63, 5.63, 5.73], [8.45, 7.41, 6.18], [7.5, 7.99, 3.49], [8.81, 4.11, 4.57], [4.8, 1.79, 8.81], [9.8, 7.79, 8.45], [10.51, 10.1, 10.0], [9.4, 10.12, 1.12], [10.18, 5.97, 0.31], [2.17, 2.15, 5.83], [3.25, 8.88, 0.41], [1.58, 8.35, 8.36], [10.8, 10.03, 3.35], [3.96, 4.33, 8.59], [8.93, 2.17, 8.65], [5.89, 0.65, 3.01]], "Si": [[0.85, 3.9, 9.94], [6.81, 5.36, 8.22], [10.01, 11.22, 4.29], [6.36, 9.83, 9.77], [5.94, 8.29, 3.56], [10.95, 9.89, 1.69], [5.35, 7.05, 10.16], [9.81, 4.45, 0.46], [9.25, 10.63, 10.83], [7.34, 1.09, 3.73], [4.95, 3.24, 8.03], [3.7, 2.31, 5.37], [3.85, 7.72, 1.33], [5.37, 1.35, 10.31], [8.3, 3.84, 3.07], [0.34, 6.59, 5.59], [2.66, 3.36, 2.79], [10.46, 2.3, 7.98], [1.94, 8.74, 6.8], [4.78, 10.99, 3.88], [9.28, 6.73, 7.38], [8.45, 2.22, 10.2]]}}, "density": {"method": "The volume that VASP's r²SCAN+rVV10 gave after the learned potential's quench.", "known_error": "It was 4% from the measured density (root mean square) in 45 oxide glasses and dense films.", "g_per_cm3": 2.73}, "thermal_conductivity": {"method": "Calculated by the harmonic theory of Allen and Feldman, in r²SCAN+rVV10 without spin, by our plane-wave PAW DFT code. That relaxed the cell's atoms again at its volume, to 0.003 eV/Å, and found its force constants by perturbation theory, at 500 eV and Γ. They were interpolated to 4×4×4 wavevectors, with the long-ranged forces of the Born charges. A mode's diffusivity sums its couplings to the others by the heat flux, and we gave that sum's delta function a Gaussian's standard deviation of 1.2 meV, which is four spacings of the lower half of the modes. The modes have Bose–Einstein statistics, and the structure is frozen at every temperature. Anharmonicity, the long free paths of sound waves, any electrons' heat and a film's interfaces are left out.", "known_error": "It usually reads low, and it failed its check on films. For about 55 bulk oxide glasses at room temperature, it gave a median 0.8 of the measured value, and 0.65 to 1.1 for eight in ten. About a quarter of those were measured as diffusivities, which we multiplied by our own heat capacities. For 19 oxide and nitride films the median was 0.8 too, but that range was 0.5 to 1.6, and it predicted the changes between one laboratory's films no better than assuming none. In–Zn and In–Ga–Zn oxides read 0.45 to 0.75, and no oxide of Hf or Zr could be checked. Other temperatures are nearly unchecked, and the cold values can be much lower still, as Si₃N₄'s was at 100 K.", "at_300_k_w_per_m_k": 0.779, "along_x_y_and_z_at_300_k_w_per_m_k": [0.767, 0.719, 0.852], "by_temperature_w_per_m_k": {"100 K": 0.432, "150 K": 0.577, "200 K": 0.67, "250 K": 0.733, "300 K": 0.779, "400 K": 0.84, "500 K": 0.878, "600 K": 0.902}}, "dielectric_response": {"method": "Perturbation theory in r²SCAN+rVV10 by our DFT code, on a shifted 2×2×2 mesh, with the ions' part from the harmonic modes at Γ. One soft mode can dominate that part in a cell.", "known_error": "These weren't themselves checked against measurements. In 356 oxide cells both constants were a median 2% above those of a method in VASP, whose static constant erred by about 25% against measured oxides. That one was 1.6 to 1.8 times too high for five of nine films with much La or Zr, and only 0.4 to 0.6 of the four highest measured constants, those of Nb₂O₅, SrTa₂O₆, LaLuO₃ and a bismuth borate.", "electronic_dielectric_constant": 2.61, "static_dielectric_constant": 8.28, "mean_born_charges_e": {"Ca": 2.33, "O": -1.76, "Si": 3.05}}, "run_times": ["r²SCAN+rVV10 relaxation, perturbation theory with a field and Allen–Feldman sums in our DFT code (102 atoms): 524 s on 16 vCPUs (AMD EPYC)."]}